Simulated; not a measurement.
{"fragment": "Ni(iPr-dad)2", "formula": "NiC16H32N4", "covered_by": "C2H5*, 8 in the cell, or 4.9 a nm²", "abbreviations": {"iPr-dad": "1,4-diisopropyl-1,4-diazabutadiene, C8H16N2"}, "face": "NiAl(110)", "about": "Part of a network of reactions for the thermal atomic layer deposition of NiAl on itself. The slab was cut from the crystal at rev-vdW-DF2's lattice (a = 2.881 Å), and is 6.2 Å thick, with its lowest 50% of atoms held and Al and Ni outermost. In rev-vdW-DF2 it had the lowest surface energy of 8 endings of 5 low-index faces that aren't polar, each in its smallest cell, at chemical potentials midway between those of the film's equilibria with its two neighbouring solids. In rev-vdW-DF2's tests of this slab with Cl, CO and an adatom, a finer k-mesh than the energies' moved an energy of adsorption by up to 0.02 eV (1.2%), a wider cell (where the site was the same) by 0.01 eV (1.1%), and more held layers by 0.04 eV (2.9%), where the percentages are of those energies' mean size.", "method": "Plane-wave PAW DFT in our DFT code. rev-vdW-DF2 made the structures and vibrations, from starts that learned potentials proposed, and r²SCAN+rVV10, optB88-vdW and RPBE are single points on those structures. optB88-vdW is close kin to rev-vdW-DF2, so their agreement shows little. RPBE has no dispersion, so it binds large fragments too weakly, to the slab and to each other. A star marks what is adsorbed. Energies are electronic, with no zero-point energy unless they say so. PET-MAD ran with D3 dispersion. The slab is Al56Ni56, with its lowest 56 atoms held, in a cell of 1.64 nm² by 30 Å, with a dipole correction. Its k-mesh is 2×2 shifted for structures and 3×3 for energies, which are extrapolated from a Gaussian smearing of 0.2 eV. Each energy had a search for lower electronic states. rev-vdW-DF2's also tested for a magnet, and the other methods have spin only where it found one. In a bond or a structure the slab's atoms are marked (s) and the layer's (l), and z is from the slab's highest atom under the layer alone. Atoms count as bonded within 1.22 times the sum of their covalent radii plus 0.1 Å, and hollows of different stacking aren't told apart. Wavenumbers are with the slab held still, so by the reduced mass the stretch of a bond to one of its atoms is too low, by up to about half where that atom is much the lighter. The layer is held still too, so the stretch of a heavy atom's bond to one of its light atoms can be several times too low. The layer's copies are spectators, and whatever the equation names is added to them. Every structure has that same count, which stay whole on the slab but are arranged anew, and its energy is taken against the layer alone, as its own search arranged it, which needn't be the lowest way. What is added can squeeze the spectators into the rest of a small cell, which can cost more than on a wide face at this coverage. Only a metal atom that is added, bare or in a complex, may bond to spectators, and not if one of its ligands is their like. Any other bond to one counts as another species, and so as another step. Whether such a layer would form, or last at a process's temperature, isn't tested here.", "the_layer_alone_in_rev-vdW-DF2": {"copies_by_their_bonds": {"C to 1 Al": 5, "C to 1 Al and 1 Ni": 2, "C to 1 Ni": 1}}, "known_errors": ["Against 9 binding energies of H, O and small molecules on Ru, Rh and Ir, derived from measurements, the mean absolute error was 0.33 eV (29% of the mean size) in rev-vdW-DF2, 0.49 (43%) in r²SCAN+rVV10, 0.33 (29%) in optB88-vdW and 0.29 (25%) in RPBE. In rev-vdW-DF2, all of them were too strong. RPBE's error is mostly that of NH₃ and two alkanes, which it binds too weakly or not at all. In rev-vdW-DF2, 7 differences between them of over 0.2 eV (0.61 on average) were 25% off, and 100% had the right sign. So rev-vdW-DF2 missed our pass mark (0.2 eV and 25%, with differences under 50% off and 85% right in sign). Trends between faces are barely tested. No measured case had a halogen, a precursor or a large ligand, or was on Mo or a compound.", "In all 26 whole reactions that were checked against tabulated enthalpies (of metal halides, carbonyls and RuO₄), all four methods put the way from the gaseous precursor to the film too far uphill, by a mean 1.6 to 1.9 eV a molecule (47% to 57% of the mean size). Their spread doesn't show this error, and how it's shared among the steps is unknown.", "That check is of clean faces. Among spectators only two values were checked, water's binding among O on Ru and CO's barrier to burning among O on Rh (with 0.44 of a layer, against the measured 0.5), and the mean absolute error was 0.18 eV (20% of the mean size) in rev-vdW-DF2, 0.33 (37%) in r²SCAN+rVV10, 0.18 (21%) in optB88-vdW and 0.27 (30%) in RPBE. These are too few for a pass.", "A lower arrangement may exist. A fragment that is no step's reactant has seldom had such a start.", "Of 161 random states and tops on covered faces, a search twice as long from another seed found one lower by over 0.1 eV for 29 (18%), by 1.12 eV at most, and only a higher one for 25. It found one for 1 of the 2 that had none.", "In 14 random cases with no spin in the narrower cells, VASP's r²SCAN+rVV10 gave the saddles' heights over their two ends within 0.008 eV of this program's on average (1.0% of their mean size), and 0.04 eV at worst."], "search": "The learned potential PET-MAD relaxed 56 starts, and then 48 changes to the lowest. The starts brought the free molecule down onto the layer or into a hole in it, or took its poses from the clean face, so a lower form may lie behind a barrier. Another learned potential relaxed the lowest again. DFT relaxed 4 of the proposed structures.", "reaction": "Ni(iPr-dad)2(g) → Ni(iPr-dad)2*", "its_energy_eV": {"covered": {"rev-vdW-DF2": -0.78, "r²SCAN+rVV10": -0.78, "optB88-vdW": -1.16, "RPBE": 0.71, "range": "1.87 eV, 218% of their mean size (0.38 eV without RPBE)", "signs": "differ, but only by RPBE's"}, "clean": {"rev-vdW-DF2": -1.76, "r²SCAN+rVV10": -2.03, "optB88-vdW": -1.95, "RPBE": 0.83}}, "rise_from_the_clean_face_eV": {"rev-vdW-DF2": 0.98, "r²SCAN+rVV10": 1.25, "optB88-vdW": 0.8, "RPBE": -0.12, "range": "1.37 eV, 174% of their mean size (0.45 eV without RPBE)", "signs": "differ, but only by RPBE's"}, "in_rev-vdW-DF2": {"bonded": "it lies clear of the slab", "bonded_on_the_clean_face": "Ni to 2 Al and 1 Ni; N to 1 Al (×2); C to 1 Ni", "bonds_to_the_slab_Å": "none, and the nearest contact is 3.76 Å", "own_bonds_Å": {"C2–C6": 1.53, "C6–C8": 1.53, "Ni1–N12": 1.88, "C6–N12": 1.47, "N12–C13": 1.33, "C13–C15": 1.41, "Ni1–N17": 1.89, "C15–N17": 1.33, "N17–C18": 1.47, "C18–C20": 1.53, "C18–C24": 1.53, "C28–C32": 1.53, "C32–C34": 1.53, "Ni1–N38": 1.88, "C32–N38": 1.47, "N38–C39": 1.33, "C39–C41": 1.4, "Ni1–N43": 1.9, "C41–N43": 1.34, "N43–C44": 1.47, "C44–C46": 1.53, "C44–C50": 1.52}, "bader_charge_e": 0.11, "bader_charges_e": {"Ni1": 0.86, "C2": 0.02, "C6": 0.36, "C8": 0.03, "N12": -1.06, "C13": 0.47, "C15": 0.46, "N17": -1.06, "C18": 0.35, "C20": 0.01, "C24": 0.02, "C28": 0.02, "C32": 0.35, "C34": 0.02, "N38": -1.06, "C39": 0.47, "C41": 0.46, "N43": -1.05, "C44": 0.35, "C46": 0.03, "C50": 0.03}, "work_function_eV": {"the_layer_alone": 4.01, "with_it": 3.6}, "wavenumbers_cm-1": "27 33 38 42 50 54 60 61 66 70 80 98 102 108 122 128 142 156 178 182 200 222 226 236 241 244 264 266 274 276 293 300 306 315 336 340 384 389 396 407 428 461 474 480 496 516 536 549 580 599 614 682 689 739 742 821 828 828 831 853 862 897 898 899 903 921 923 925 926 937 944 1005 1007 1064 1070 1088 1102 1108 1113 1120 1122 1129 1133 1151 1156 1159 1163 1221 1232 1259 1276 1287 1292 1301 1307 1316 1330 1337 1340 1341 1347 1356 1358 1361 1366 1367 1372 1426 1427 1428 1429 1430 1432 1433 1435 1439 1440 1444 1445 1450 1452 1454 1456 1462 1471 1476 1484 2878 2927 2929 2929 2935 2936 2938 2940 2946 2951 2964 2965 2994 2999 3001 3004 3006 3006 3009 3009 3010 3013 3015 3017 3020 3021 3022 3031 3048 3076 3083 3110", "to_the_nearest_spectators_Å": ["H5–H(l) 2.25", "H7–H(l) 2.29", "H30–H(l) 2.33"], "structure_Å": "Ni1 0.00 0.00 6.45; C2 4.22 -0.07 5.52; H3 4.98 -0.86 5.66; H4 4.60 0.84 6.02; H5 4.15 0.13 4.45; C6 2.90 -0.54 6.12; H7 2.61 -1.47 5.60; C8 3.03 -0.87 7.61; H9 3.33 0.03 8.17; H10 3.80 -1.64 7.76; H11 2.08 -1.23 8.01; N12 1.77 0.39 5.94; C13 1.93 1.59 5.40; H14 2.89 1.96 5.04; C15 0.75 2.36 5.34; H16 0.74 3.38 4.95; N17 -0.33 1.74 5.79; C18 -1.65 2.41 5.76; H19 -2.11 2.18 6.74; C20 -1.60 3.93 5.61; H21 -0.93 4.39 6.36; H22 -2.61 4.34 5.76; H23 -1.26 4.23 4.61; C24 -2.53 1.76 4.69; H25 -3.56 2.15 4.75; H26 -2.13 1.98 3.68; H27 -2.56 0.67 4.82; C28 -0.92 -2.94 4.01; H29 -1.59 -3.68 4.48; H30 -1.52 -2.05 3.78; H31 -0.55 -3.36 3.06; C32 0.24 -2.58 4.94; H33 0.89 -1.88 4.40; C34 1.06 -3.82 5.31; H35 1.84 -3.58 6.04; H36 0.43 -4.62 5.73; H37 1.54 -4.23 4.40; N38 -0.26 -1.83 6.10; C39 -0.92 -2.48 7.06; H40 -1.11 -3.56 7.02; C41 -1.34 -1.67 8.12; H42 -1.88 -2.05 8.99; N43 -0.97 -0.39 8.03; C44 -1.33 0.48 9.17; H45 -1.14 -0.12 10.09; C46 -2.82 0.84 9.16; H47 -3.07 1.44 10.04; H48 -3.44 -0.06 9.16; H49 -3.07 1.43 8.26; C50 -0.43 1.71 9.23; H51 -0.58 2.36 8.36; H52 -0.64 2.29 10.14; H53 0.63 1.41 9.24; H(l) 4.07 1.65 2.78; H(l) 3.27 -2.11 3.50; H(l) -2.30 -1.08 1.81"}, "notes": ["Ni(iPr-dad)2* is bound differently on the clean face (Ni to 2 Al and 1 Ni; N to 1 Al (×2); C to 1 Ni), so the two faces' values are of unlike states."], "run_times": ["a search for a fragment's layers with the learned potential PET-MAD (238 atoms): 16,288 s on 16 vCPUs (Intel Xeon).", "anneals by molecular dynamics, and relaxations with a learned potential, and not DFT (168 atoms): 111 s on one shared H100.", "relaxations with a learned potential, and not DFT, 2 runs (168 to 221 atoms): 2 to 4 s each on one shared H100.", "rev-vdW-DF2 relaxation of a slab in our DFT code, 8 runs (168 to 221 atoms): 403 to 901 s each on 16 vCPUs (AMD EPYC, Intel Xeon).", "rev-vdW-DF2 single point on a slab in our DFT code, with a search for lower electronic states, 2 runs (168 atoms): 51 to 337 s each on 16 vCPUs (AMD EPYC).", "a search for a fragment's poses with the learned potential PET-MAD (165 atoms): 1,870 s on 16 vCPUs (AMD EPYC).", "a search for a fragment's poses among spectators with the learned potential PET-MAD (221 atoms): 1,438 s on 16 vCPUs (AMD EPYC).", "a run of our DFT code that needed more memory (168 atoms): 612 s on 16 vCPUs (AMD EPYC).", "rev-vdW-DF2 single point on a slab in our DFT code, with a search for lower electronic states, 2 runs (168 to 221 atoms): 304 to 639 s each on 32 vCPUs (AMD EPYC, Intel Xeon).", "r²SCAN+rVV10 single point on a slab in our DFT code, with a search for lower electronic states (168 atoms): 457 s on 16 vCPUs (Intel Xeon).", "optB88-vdW single point on a slab in our DFT code, with a search for lower electronic states (168 atoms): 176 s on 16 vCPUs (Intel Xeon).", "RPBE single point on a slab in our DFT code, with a search for lower electronic states (168 atoms): 138 s on 16 vCPUs (Intel Xeon).", "rev-vdW-DF2 force constants of an adsorbate by finite differences in our DFT code, 9 runs (221 atoms): 1,263 to 2,814 s each on 16 vCPUs (AMD EPYC, Intel Xeon).", "r²SCAN+rVV10 single point on a slab in our DFT code, with a search for lower electronic states (221 atoms): 190 s on 32 vCPUs (AMD EPYC).", "optB88-vdW single point on a slab in our DFT code, with a search for lower electronic states (221 atoms): 65 s on 32 vCPUs (AMD EPYC).", "RPBE single point on a slab in our DFT code, with a search for lower electronic states (221 atoms): 59 s on 32 vCPUs (AMD EPYC)."]}